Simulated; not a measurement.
{"formula": "PbMnPa2O8", "space_group": "Cmmm", "property": "band gap", "method": {"name": "HSE06, without phonons or spin–orbit coupling, but for the values that name the coupling", "program": "dft", "known_error": "In our tests on 44 magnetic insulators of 3d metals, HSE06 missed the measured gap, mostly an edge of absorption, by 0.7 eV on average, and was usually too wide."}, "notes": ["Whether the gap is direct is judged in the zone of the magnetic cell, which is twice as large as the crystal's primitive cell and folds its bands.", "HSE06 can hold up moments and open a false gap in a compound that is really a metal, as many with one d electron or a mixed valence are.", "That is with the moments along c, and is only an estimate, since a magnet's band edges may be other states in the two methods.", "The remaining notes are on the crystal's structure and ground state.", "Few compounds of Pa have been made, so a missing competing phase is likelier than usual.", "r²SCAN can choose the wrong magnetic order, or give one to a crystal that really has none."], "values": {"band_gap_eV": 0.6, "gap_type": "indirect", "least_direct_gap_eV": 1.19, "band_gap_with_spin_orbit_eV": 0.6}, "structure": {"cell": {"a": 6.931, "b": 7.311, "c": 6.936}, "sites": [["Pb", "2a", 0, 0, 0], ["Mn", "2d", 0, 0, 0.5], ["Pa", "4l", 0, 0.5, 0.2582], ["O", "4i", 0, 0.3219, 0], ["O", "4j", 0, 0.3186, 0.5], ["O", "8o", 0.187, 0, 0.2913]], "relaxed_in": "r²SCAN", "starting_structure": "a calculated one from the Alexandria database"}, "ground_state": {"method": "r²SCAN", "program": "dft", "energy_above_hull_meV_per_atom": 208, "band_gap_eV": 0.12, "band_gap_with_spin_orbit_eV": 0.12, "magnetic_order": "antiferromagnetic"}, "notes_on_the_results": {"notes": ["Spin–orbit coupling doesn't change the gap in r²SCAN on this structure, and so is taken not to change HSE06's.", "The coupling changes the ground state's gap by at most a third, and on average narrows its direct gaps by under a third of the least one, so the bands are taken not to be inverted by it."]}, "run_times": {"this_property": ["HSE06 single point with band energies, 2 runs (24 atoms, 3×3×3 k-mesh, bands at 11 k-points, spin-polarised): 8.0 to 9.6 min each on 16 vCPUs.", "PBEsol+U single point, 2 runs (24 atoms, 8 k-points, spin-polarised): 29 to 37 s each on 4 vCPUs (Intel Xeon).", "PBEsol+U search for the lowest filling of the orbitals (24 atoms, 8 k-points, spin-polarised, light settings): 22 s on 4 vCPUs (Intel Xeon).", "Together these used 4.8 vCPU-hours."]}}